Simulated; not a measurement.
{"formula": "Sr2Pd2Zn", "space_group": "Immm", "property": "relaxed structure and formation energy", "method": {"name": "r²SCAN", "program": "dft", "known_error": "On alloys and other crystals with few anions or none in our tests, it missed measured formation enthalpies by 0.05 eV per atom and volumes by 1.5% on average. Its competing phases and elements may have used one too. Put on one zero, their energies agreed within 0.13 meV per atom in nine of ten, but about one magnetic run in fifty ended in another state."}, "notes": ["A learned potential took the relaxation's first steps, and DFT finished it. No distortion of lower symmetry was looked for, except any that an order of spins or orbitals brings, so the crystal may be unstable against one.", "The hull is built from a list of measured and predicted phases of these elements, in the same method. Most of those were relaxed by a learned potential and then loosely by DFT, which in a few left the potential's cell as it was.", "In our tests the cohesive energies of 22 transition metals missed by 0.4 eV per atom on average, and a compound carries its elements' errors in proportion.", "The states at the Fermi level are averaged over about 0.1 eV.", "Our list of phases has no other structure of this formula, so none was compared."], "values": {"formation_energy_eV_per_atom": -0.607, "energy_above_hull_meV_per_atom": 0, "cohesive_energy_eV_per_atom": 3.26, "band_gap_eV": 0.0, "states_at_fermi_level_per_eV_per_atom": 0.46, "unenhanced_sommerfeld_coefficient_mJ_per_K2_per_mol_of_atoms": 1.09, "density_g_per_cm3": 6.27, "volume_Å3_per_atom": 24.01, "magnetic_order": "none", "dimensions_of_bonding": 3, "is_polar": false, "nearest_neighbours_Å": {"Pd–Zn": 2.62, "Sr–Pd": 3.2}, "neighbours": {"Sr": "6 Pd (2 at 3.20 and 4 at 3.21 Å), 4 Zn (2 at 3.46 and 2 at 3.59 Å) and 5 Sr (1 at 3.65 and 4 at 3.80 Å)", "Pd": "2 Zn at 2.62 Å (113° apart), 2 Pd at 2.89 and 2.98 Å and 6 Sr (2 at 3.20 and 4 at 3.21 Å)", "Zn": "4 Pd at 2.62 Å and 8 Sr (4 at 3.46 and 4 at 3.59 Å) [icosahedron]"}, "lowest_mixture_of_other_formulas": [{"formula": "Sr3Pd3Zn", "space_group": "Cmcm", "share_of_atoms": 0.7, "formation_energy_eV_per_atom": -0.607, "structure_is_by_analogy": true}, {"formula": "SrPdZn", "space_group": "P6_3/mmc", "share_of_atoms": 0.3, "formation_energy_eV_per_atom": -0.573, "structure_is_from": "Alexandria"}], "energy_above_that_mixture_meV_per_atom": -10}, "structure": {"cell": {"a": 4.371, "b": 5.875, "c": 9.349}, "sites": [["Sr", "4i", 0, 0, 0.3048], ["Pd", "4g", 0, 0.2461, 0], ["Zn", "2b", 0, 0.5, 0.5]], "relaxed_in": "r²SCAN", "before_relaxation": {"source": "a calculated one, made by putting other elements into a structure from the Materials Project or the Crystallography Open Database and relaxing it with the learned potential PET-OMat", "space_group": "Immm", "cell": {"a": 4.462, "b": 5.842, "c": 9.478}, "sites": [["Sr", "4i", 0, 0, 0.3046], ["Pd", "4g", 0, 0.2478, 0], ["Zn", "2b", 0, 0.5, 0.5]]}}, "notes_on_the_results": {"notes": ["The formation energy is relative to fcc Sr (ferromagnetic in r²SCAN, unlike the real metal; the moments lower it by about 8 meV per atom), fcc Pd (ferromagnetic in r²SCAN, unlike the real metal; the moments lower it by about 10 meV per atom) and hcp Zn.", "The relaxed crystal is itself among the listed phases, one from OQMD.", "No lower state came from starting with parallel or opposed spins."]}, "run_times": {"relaxation_and_ground_state": ["r²SCAN single point, 9 runs: from 9 s (5 atoms, 80 k-points, spin-polarised) to 41 s (10 atoms, 128 k-points, spin-polarised, light settings) on 4 vCPUs (AMD EPYC), summing to 2.5 min.", "r²SCAN single point, 2 runs (10 atoms, 128 k-points, spin-polarised, light settings): 9 to 11 s each on 16 vCPUs (AMD EPYC).", "r²SCAN relaxation (5 atoms, 320 k-points, 4 steps): 20 s on 4 vCPUs (AMD EPYC).", "r²SCAN relaxation (5 atoms, 784 k-points, 4 steps): 19 s on 16 vCPUs (AMD EPYC).", "r²SCAN single point with band energies (5 atoms, 432 k-points, bands at 322 k-points): 17 s on 16 vCPUs (AMD EPYC).", "Together these used 26 vCPU-minutes."]}}